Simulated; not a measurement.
{"property": "XPS core-level shifts at a defect", "host": "rhombohedral LaAlO₃", "formula": "LaAlO3", "space_group": "R-3c", "defect": "Ca on a site of La next to Si on a site of Al", "symbol": "Ca_La–Si_Al(0)", "charge": 0, "series": ["Core-level shifts of Si in rhombohedral LaAlO₃", "Core-level shifts of Ca in rhombohedral LaAlO₃", "Core-level shifts of the host's atoms around a guest on a site of La next to Si on a site of Al in rhombohedral LaAlO₃"], "method": "Every value is calculated by DFT, and not measured, in the plane-wave PAW program VASP 6.6.1. The cell has 160 sites, on a lattice from r²SCAN in our DFT code, with one mean-value k-point, a cutoff of 410 eV and the PAW files Al_GW, Ca_sv, La, O and Si_GW. The start is the lowest state of this charge in an earlier search of many sites, shapes and spins, in r²SCAN and HSE06. Its relaxation is in the meta-GGA r²SCAN, as a closed shell. That state's bonds, charges and core levels are used to choose at most three atoms, within 5.5 Å of the defect. On that structure, r²SCAN, the screened hybrid HSE06 and the GGA PBEsol give each one's binding energy as the difference of two total energies (ΔSCF), without and with a whole core hole. Its electron leaves the cell, the valence electrons relax, and the atoms and the other core electrons are held. The hole has no spin, and there is no spin–orbit coupling. Such an energy holds a constant of the PAW file, so only its shift is given, from a reference in the same supercell. Our own code aligns each cell with the perfect one by its far atoms' core levels, and takes out the potential of a charged defect's images, as Kumagai and Oba's point charges (Phys. Rev. B 89, 195205) in the crystal's calculated static permittivity. Bader charges are from critic2, with the smooth valence density summed in the whole density's basins, so they can differ from all-electron ones. The warm-ups start from neutral atoms' density, which in a charged cell draws a harmless warning from VASP's mixer (BRMIX).", "definitions": "A positive shift is to a higher binding energy. It's that between two peaks of one sample, with one Fermi level, in the limit of few defects. A defect that moves the Fermi level also moves all the peaks together, which isn't counted. A charged defect's own potential is counted, with no screening by free carriers or by a nearby defect of the other sign. The initial-state part is from the Kohn–Sham core level in the ground state, and the screening part is the rest, which is negative where the electrons screen the hole better than at the reference. The final state is the one that an SCF with a closed shell reached, and there are no satellites, widths or intensities. Few atoms lie beside a dilute defect, so a shift doesn't show that its peak could be seen. A small v is a vacancy.", "lab_check": "This method missed its lab check, whose mark was a mean miss of 25%. On 36 shifts of a host's atom with one or two known bonds changed, r²SCAN's mean miss was 0.63 eV, or 56% of the measured shifts' mean size (59% in HSE06 and 52% in PBEsol). Of the 34 that were measured at 0.3 eV or more, it gave 33 the right sign and 1 almost no shift, but it gave the smaller shift of Si–H in silicon the wrong sign. All are lines of O, C, Si, Ge or As, so no metal's line was checked, and none was measured at a lone defect in a bulk crystal. They are of the same bond at a surface, at an interface or in a film, where its strain, screening and charge differ. Our shift was too large in 13 of the 14 where our defect was charged (mostly O–H), and too small in 15 of the 22 where it was neutral. On 6 shifts between two forms of a guest, mostly in heavily doped or implanted samples, r²SCAN's mean miss was 2.55 eV (89%), with every sign right. Most of that miss is from two shifts in SiO₂ between forms of opposite charge, which it made about 2.5 times too large.", "known_error": "In our tests in r²SCAN, a cell about twice as large moved 35 shifts at 16 charged defects by a mean 0.02 eV (1.5% of their mean size) and at most 0.08, and 12 shifts at 6 neutral ones by a mean 0.04 eV (6%) and at most 0.15, at a deep defect in silicon. A cutoff of 600 eV with harder PAW files for the light elements moved 20 shifts by a mean 0.01 eV (0.7%). Like atoms' core levels in the perfect cells differ by up to 0.04 eV, and mostly by under 0.01, so a shift of under 0.1 eV means little. Searching 61 defects again, with three times the random moves, found a lower state at 7 of their 183 stable charges (4%).", "notes": ["A list of an atom's neighbours stops at twelve or fourteen, and may skip mere contacts, so more atoms can lie within its range of lengths.", "In our tests on a few gas molecules, the frozen core of this PAW file for Si made Si 2p shifts about 10% larger than all-electron ΔSCF's in PySCF with bonds to F or Cl, and about 20% with bonds to O."], "lines": [{"line": "Si 2p", "atom": "Si1", "which": "the defect's own Si", "neighbours_in_r²SCAN": "6 O at 1.79 to 1.83 Å", "Bader_charge_in_r²SCAN_e": 3.22, "against": "the line of Si_Al(+1) in the same crystal", "shift_eV": {"r²SCAN": -0.12, "HSE06": -0.13, "PBEsol": -0.12}, "agreement_between_methods": "The three methods agree on the sign. They span 0.01 eV, or 8% of their mean size.", "parts_in_r²SCAN_eV": {"initial_state": -0.13, "screening": 0.01}, "alignment_and_images_included_in_r²SCAN_eV": -0.24, "reference_sites_in_r²SCAN": [{"neighbours": "6 O at 1.81 Å", "Bader_charge_e": 3.22}]}, {"line": "Ca 2p", "atom": "Ca2", "which": "the defect's own Ca", "neighbours_in_r²SCAN": "12 O at 2.49 to 2.88 Å", "Bader_charge_in_r²SCAN_e": 1.62, "against": "the line of Ca_La(-1) in the same crystal", "shift_eV": {"r²SCAN": 0.11, "HSE06": 0.11, "PBEsol": 0.11}, "agreement_between_methods": "The three methods agree on the sign. They span 0.00 eV, or 0% of their mean size.", "parts_in_r²SCAN_eV": {"initial_state": 0.09, "screening": 0.02}, "alignment_and_images_included_in_r²SCAN_eV": 0.13, "reference_sites_in_r²SCAN": [{"neighbours": "12 O at 2.50 to 2.88 Å", "Bader_charge_e": 1.62}]}, {"line": "O 1s", "atom": "O4", "which": "the O whose bonds the defect changes most, or one of several such, which is on or near a site of its own, 1.8 Å from the nearest part of the defect", "neighbours_in_r²SCAN": "1 Si at 1.80 Å, 1 Al at 1.98 Å, 3 La at 2.52 to 2.84 Å and 1 Ca at 2.72 Å", "Bader_charge_in_r²SCAN_e": -1.57, "against": "the line of O in the perfect crystal", "shift_eV": {"r²SCAN": 0.34, "HSE06": 0.32, "PBEsol": 0.32}, "agreement_between_methods": "The three methods agree on the sign. They span 0.02 eV, or 6% of their mean size.", "parts_in_r²SCAN_eV": {"initial_state": 0.29, "screening": 0.05}, "alignment_and_images_included_in_r²SCAN_eV": -0.12, "reference_sites_in_r²SCAN": [{"neighbours": "2 Al at 1.90 Å and 4 La at 2.52 to 2.85 Å", "Bader_charge_e": -1.55}]}], "structure_in_r²SCAN": {"shape": "One Si lies on a 6-fold site of Al, with 6 O at 1.79 to 1.83 Å. One Ca lies on a 12-fold site of La, with 12 O at 2.49 to 2.88 Å. Those two atoms are 3.28 Å apart.", "largest_force_eV_per_Å": 0.02, "triplet_above_the_closed_shell_at_this_structure_and_k_point_eV": 4.61, "nearest_and_most_shifted_atoms": {"columns": "atom, x, y and z (Å from the defect's middle), Bader charge (e), and initial-state shift (eV; Ca 2p, O 1s and Si 2p) from its own site in the perfect crystal, or for one of the defect's own atoms from its reference", "rows": ["Si1 -1.338 -0.774 -0.548 +3.22 -0.13", "Ca2 1.338 0.774 0.548 +1.62 +0.09", "O3 -0.001 -1.377 0.485 -1.58 +0.23", "O4 -0.168 0.089 -1.609 -1.57 +0.29", "O5 -1.539 0.689 0.489 -1.57 +0.31", "O6 -1.202 -2.260 -1.600 -1.56 +0.36", "O7 -2.560 -1.663 0.485 -1.56 +0.35", "O8 -2.718 -0.183 -1.599 -1.56 +0.34", "O9 3.829 0.762 0.541 -1.57 -0.19", "O10 0.061 2.923 0.531 -1.58 -0.18", "O11 1.470 -0.785 2.705 -1.57 -0.09", "O12 2.590 1.694 2.742 -1.56 -0.12", "O13 1.473 2.311 -1.662 -1.57 -0.09", "O14 -0.120 1.402 2.731 -1.57 -0.10", "O15 2.579 -0.157 -1.665 -1.57 -0.10", "O16 2.759 3.253 0.534 -1.56 -0.09"]}, "references": {"Ca_La(-1)": "One Ca lies on a 12-fold site of La, with 12 O at 2.50 to 2.88 Å.", "Si_Al(+1)": "One Si lies on a 6-fold site of Al, with 6 O at 1.81 Å."}, "primitive_cell_Å": ["-2.6844 1.5498 4.3704", "-2.6844 -1.5498 -4.3704", "0.0000 -3.0997 4.3704"], "supercell_matrix": [[-1, 1, -1], [-1, 1, 3], [3, 1, -1]], "nearest_image_Å": 13.1}, "run_times": ["r²SCAN relaxation in VASP, with core levels and a triplet's single point, 3 runs (160 atoms): 978 to 1,784 s each on 16 vCPUs (AMD EPYC).", "r²SCAN relaxation of the perfect cell in VASP, with core levels (160 atoms): 335 s on 16 vCPUs (Intel Xeon).", "r²SCAN single point in VASP, and its Bader charges in critic2, 4 runs (160 atoms): 338 to 485 s each on 16 vCPUs (AMD EPYC, Intel Xeon).", "r²SCAN single points without a core hole and with each, in VASP, from a semilocal warm-up, 4 runs (160 atoms): 681 to 1,837 s each on 16 vCPUs (AMD EPYC, Intel Xeon).", "HSE06 single point without a core hole, in VASP, from a semilocal warm-up, 4 runs (160 atoms): 1,939 to 3,228 s each on 16 vCPUs (AMD EPYC, Intel Xeon).", "HSE06 single point with a core hole, in VASP, from a semilocal warm-up, 6 runs (160 atoms): 1,308 to 2,464 s each on 16 vCPUs (AMD EPYC, Intel Xeon).", "PBEsol single points without a core hole and with each, in VASP, from a semilocal warm-up, 4 runs (160 atoms): 307 to 947 s each on 16 vCPUs (AMD EPYC, Intel Xeon).", "PBEsol single point without a core hole, in VASP, from a semilocal warm-up (160 atoms): 353 s on 16 vCPUs (AMD EPYC)."]}